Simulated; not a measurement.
{"formula": "MnB4", "space_group": "Pnnm", "property": "dilute substitutional solute", "of": {"solute": "Te"}, "method": {"name": "r²SCAN supercell, relaxed in a fixed cell and corrected for its strain", "program": "dft", "known_error": "In pure non-magnetic metals, plain r²SCAN missed 22 measured heats of solution by 0.13 eV on average and up to 0.5, 32 changes of volume by 0.6 Å³ and up to 3.8, with transition metals' the worst, and 18 bindings with a vacancy by 0.07 eV and up to 0.2, and all three heats at saturation were 0.3 to 0.7 eV too high; no compound was checked; no magnet was checked in this functional."}, "notes": ["One atom of Te took the place of one of B or Mn in an antiferromagnetic supercell of 80 atoms that repeats every 9.2 Å, and the atoms were relaxed in the fixed cell. Each of three unlike sites was calculated.", "An element's sites are numbered in the order in which the structure lists them.", "The remaining notes are on the crystal's structure and ground state.", "r²SCAN can give a metal moments that are too large, or that the real one lacks, and can choose the wrong order."], "structure": {"cell": {"a": 4.594, "b": 5.336, "c": 2.938}, "sites": [["Mn", "2a", 0, 0, 0], ["B", "4g", 0.1666, 0.3691, 0], ["B", "4g", 0.2345, 0.6835, 0]], "relaxed_in": "r²SCAN", "starting_structure": "a calculated one from the Materials Project"}, "values": {"replaces": "B", "site": ["B", "4g", 0.1666, 0.3691, 0], "heat_of_solution_from_its_element_eV": 8.83, "chemical_potential_of_the_replaced_atom_for_that_heat_from_its_element_eV": -0.09, "heat_of_solution_at_saturation_eV": 8.95, "change_of_volume_Å3_per_solute_atom": 15.2}, "ground_state": {"method": "r²SCAN", "program": "dft", "energy_above_hull_meV_per_atom": 0, "magnetic_order": "antiferromagnetic"}, "notes_on_the_results": {"notes": ["Its heat of solution on B1 is 8.83 eV, counted from trigonal Te (space group P3_121). That is for the growth of the host that favours the solute most, with a chemical potential, counted from the element at 0 K, of −0.09 eV for B, in equilibrium with solid MnB₂ from the Materials Project. The heat would be 9.26 eV on B2 and 11.86 eV on Mn, in the growth that favours each. So those differences needn't be site preferences. The Te prefers the site of B1 to that of Mn by 3.37 eV where the host is grown poorest in B, and the site of B1 to that of Mn by 2.95 eV where it is poorest in Mn. At saturation the heat on B1 is 8.95 eV, with chemical potentials, counted from the elements at 0 K, of −0.04 eV for Te and 0.00 eV for B, in equilibrium with elemental B and solid MnTe from our own calculations. That heat depends on how stable solid MnTe really is, for which only a predicted structure was used. The higher the heat at saturation, the less dissolves.", "With the Te on B1, relaxing moves the nearest atoms: 4 B by 0.24 to 0.71 Å outwards. The Te ends 0.26 Å off the site, and as nearest neighbours has 5 B at 2.18 to 2.25 Å and 3 Mn at 2.38 Å. By the cell's stress and the host's bulk modulus, each atom of Te would swell the crystal by 15.2 Å³, or 212% of a mean atom's volume. For the fixed cell's strain, 0.24 eV has been taken off its energy there. For a large misfit, larger cells changed the heats by up to 0.2 eV in our three tests, and may change them by more. The Te itself has next to no moment. The cell has a net moment of 0.50 μB.", "On B2 the Te would change the volume by +16.9 Å³, and has 4 B at 2.03 to 2.35 Å and 3 Mn at 2.32 Å. On Mn it would change the volume by +13.3 Å³, and has 12 B at 2.15 to 2.38 Å.", "No site between the atoms was calculated. Each cell was relaxed again after the Te had been pushed 0.3 Å off its place, so that no symmetry could hold it. That lowered the cell's energy by 0.16 eV for the lone Te on B2, and the results above are for that form. A lower form may still have been missed. Zero-point motion and the entropy of vibrations are left out."]}, "run_times": {"this_property": ["Choice of a supercell: 3 s on 16 vCPUs (AMD EPYC).", "r²SCAN single point, 7 runs (spin-polarised): from 17 s (10 atoms, 2,048 k-points) to 6.4 min (80 atoms, 256 k-points) on 16 vCPUs (AMD EPYC), summing to 18 min.", "r²SCAN relaxation in a fixed cell, 10 runs (80 atoms, 3×3×3 k-mesh, spin-polarised): from 24 s (5 steps) to 3.3 min (15 steps) on 16 vCPUs (AMD EPYC), summing to 14 min.", "Together these used 8.5 vCPU-hours.", "Its runs, timed or not, include those on the perfect crystal, but not any shared ones behind its elements' energies and its competing phases."]}}